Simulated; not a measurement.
{"material": "amorphous SiO₂/largely crystalline HfO₂ with an oxide layer of 50% In and 50% U", "family": "dipole layers between amorphous silica and largely crystalline hafnia", "design": {"dopant": "U", "codopant": "In", "share": 50}, "added_cations_1e14_per_cm2": {"In": 3.63, "U": 3.63}, "method": "Learned potentials made this structure. NEP89 quenched the two films, and PET-MAD relaxed them, and then, with every mass set to 25 u, melted the middle of the stack at 5000 K, held it at 3200 K for 4.5 ps, cooled it to 1400 K in 9 ps and then to 100 K, and relaxed it. r²SCAN at 500 eV (PAW, Γ point, dipole correction) then relaxed it for up to 12 steps, towards 0.12 eV/Å. Atoms tagged 0 stayed where the potentials put them, and those tagged 2 moved as one body. The undoped stacks' and crystalline oxides' values were calculated beforehand in the DFT code, with the same PAW files. A threshold shift is the vacuum step of a blank, which is the same stack with a layer of HfO₂, less this stack's.", "check_against_measurements": "This method missed its check: for six elements, differences between mean shifts were 0.32 V off, where 0.25 was allowed and predicting no change gives 0.44. That supports a large change's direction, and not its size. The other quantities are unchecked. No measured shift was compared for In. No measured shift was compared for U.", "limits": "There is no silicon channel, gate metal or fixed charge, and the layer was put at the interface by hand. The potentials have no explicit long-range electrostatics. PET-MAD's energies favour large dipoles more than r²SCAN's do, so it probably exaggerates differences between layers. The slab's free faces can set its gap. The melt's height is fixed by an assumed volume for each oxide, which the added thickness mostly repeats.", "note": "This is one small glass. Its step scatters from glass to glass by 0.6 to 1.2 V, depending on the layer, so only the mean of many is a prediction. A state's shares are as the DFT code divides it among the atoms, and another division would give other shares.", "zero_of_the_shifts": "The blank only adds HfO₂ to HfO₂, which should shift nothing, yet its vacuum step lies 0.26 ± 0.05 V from that of the stack with no layer, for an unknown cause. So the zero of these shifts is unsure by about that much, and those from the blank were mostly more negative than the measured ones. This layer's mean shift is negative from the blank and positive from the stack with no layer, so the calculation doesn't show which way it moves a threshold.", "threshold_shift_of_all_cells_V": {"mean": -0.14, "standard_error": 0.062, "cells": 125, "mean_from_the_stack_with_no_layer": 0.115}, "r2SCAN": {"vacuum_step_hafnia_less_silica_eV": -1.136, "slab_gap_eV": 1.821, "highest_filled_state_shares": {"Si": 0.0, "O": 0.95, "Hf": 0.03, "In": 0.01, "U": 0.01}, "lowest_empty_state_shares": {"Si": 0.0, "O": 0.1, "Hf": 0.0, "In": 0.0, "U": 0.89}, "threshold_shift_V": -0.26, "largest_force_left_eV_per_angstrom": 0.085, "dopants": {"In": {"effective_coordination_number": 4.63, "oxygen_bond_angstrom": 2.125, "share_of_its_oxygens_on_Si": 0.38, "share_of_its_oxygens_on_Hf": 0.5}, "U": {"effective_coordination_number": 4.58, "oxygen_bond_angstrom": 2.021, "share_of_its_oxygens_on_Si": 0.16, "share_of_its_oxygens_on_Hf": 0.58}}, "Si_O_Si_bridges": 43, "oxygens_on_one_Si": 10, "O_O_bonds": 0}, "structure_from_the_learned_potentials": {"cell_angstrom": [10.5, 10.5, 29.0], "elements": "Si O O Si O O O O O O O O O O Si O O O O Si O Si O Si O O O Si O O Si O Si Si O O O O O Si O O Si Si Si Si Si O O O O O O Si Si O O O Si Si Si Si O O O O O O Si Si O O O O Hf O O Hf Hf O O Hf O O O O O Hf Hf O O Hf Hf O O Hf O O O O O Hf O O O Hf Hf Hf O O Hf O O O Hf O O O O O O O O Hf O Hf Hf Hf Hf O O O O O O O O Hf Hf Hf Hf O O O O O O O In U U In O O O O O O O O O O O O In O In U U O", "tags": "10011111001101001000000010101101100110010001010000011001001111001111100122122122222111111222112121112121222112121222112211221121211122121222111111111111111111111111111111", "positions_angstrom": [[5.948, 5.571, 9.575], [6.033, 1.217, 6.043], [3.886, 8.082, 8.359], [1.267, 4.614, 12.722], [0.441, 2.022, 11.279], [8.378, 4.44, 11.796], [10.0, 0.521, 9.5], [6.76, 4.171, 9.839], [4.447, 2.524, 7.77], [1.002, 2.716, 5.007], [2.319, 3.614, 11.9], [5.397, 9.223, 10.072], [8.086, 0.843, 7.729], [1.539, 7.639, 9.54], [3.244, 1.565, 8.3], [6.092, 9.52, 7.576], [5.398, 3.695, 12.713], [9.304, 9.105, 7.778], [6.905, 5.936, 5.772], [1.547, 9.244, 5.61], [5.449, 5.414, 8.022], [9.769, 4.477, 8.239], [0.288, 3.91, 7.139], [2.596, 6.413, 5.733], [1.511, 8.469, 15.25], [10.462, 9.365, 5.331], [7.859, 9.584, 9.739], [6.982, 0.121, 6.746], [9.487, 8.341, 13.592], [0.067, 3.845, 13.412], [2.14, 1.703, 5.621], [6.412, 6.604, 13.322], [1.864, 5.045, 15.639], [4.805, 9.402, 8.547], [7.857, 9.764, 5.677], [9.101, 3.4, 9.208], [2.195, 5.114, 13.988], [8.753, 5.523, 7.549], [1.642, 5.239, 5.135], [2.05, 2.159, 11.214], [5.622, 3.816, 5.871], [9.032, 7.354, 5.714], [8.516, 5.862, 5.985], [6.839, 8.49, 10.354], [4.952, 2.414, 6.219], [9.672, 1.092, 10.979], [9.152, 8.893, 6.143], [4.192, 6.049, 5.714], [2.104, 0.169, 5.069], [2.278, 7.878, 5.028], [9.487, 4.816, 5.124], [2.72, 2.026, 9.75], [9.908, 7.736, 10.972], [5.515, 5.344, 6.386], [2.284, 7.912, 8.111], [2.648, 0.92, 12.055], [2.138, 6.531, 7.288], [2.01, 1.713, 7.257], [8.83, 10.294, 8.703], [9.143, 8.698, 12.033], [0.498, 6.657, 10.358], [8.098, 3.532, 10.515], [3.814, 0.082, 8.137], [1.738, 9.137, 7.214], [0.015, 5.514, 9.322], [4.797, 5.7, 10.719], [6.816, 6.986, 9.722], [3.565, 9.673, 13.807], [2.862, 0.601, 13.619], [0.465, 4.179, 5.549], [3.65, 2.209, 5.272], [9.437, 2.88, 16.895], [7.315, 10.053, 23.927], [2.067, 3.042, 23.944], [7.142, 8.344, 19.828], [2.068, 10.046, 23.932], [4.511, 6.539, 23.993], [2.175, 8.168, 19.739], [5.94, 3.042, 22.453], [9.755, 3.046, 23.99], [7.315, 3.049, 23.92], [0.695, 10.047, 22.461], [9.756, 6.549, 23.984], [1.011, 6.554, 20.385], [8.904, 8.674, 19.112], [9.133, 1.023, 19.006], [3.446, 4.646, 18.173], [4.849, 3.237, 18.518], [7.323, 4.736, 19.741], [2.067, 6.549, 23.943], [4.511, 3.037, 23.988], [0.697, 3.048, 22.47], [2.284, 4.878, 19.864], [8.639, 3.157, 20.105], [10.08, 4.797, 22.175], [4.746, 9.852, 18.192], [2.104, 8.294, 21.981], [0.918, 10.026, 20.192], [6.273, 10.118, 20.328], [6.702, 0.158, 17.919], [7.352, 8.296, 21.976], [10.135, 6.524, 17.588], [10.078, 8.298, 22.169], [8.071, 5.473, 14.935], [2.106, 4.799, 21.988], [8.61, 8.297, 23.558], [3.359, 1.289, 23.566], [7.266, 1.423, 19.706], [3.508, 6.571, 19.754], [7.353, 4.804, 21.972], [2.552, 1.178, 19.887], [4.51, 10.039, 23.991], [8.841, 5.355, 18.609], [9.756, 10.047, 23.984], [8.606, 1.297, 23.555], [7.35, 1.298, 21.969], [6.946, 2.686, 18.122], [6.607, 6.513, 20.424], [10.079, 1.3, 22.171], [4.824, 1.29, 22.169], [3.458, 9.797, 19.875], [3.759, 10.305, 16.471], [4.829, 4.793, 22.178], [3.359, 8.289, 23.566], [6.038, 3.063, 20.338], [4.394, 6.429, 17.867], [8.607, 4.797, 23.558], [10.255, 9.943, 18.439], [5.941, 10.043, 22.458], [0.816, 3.004, 20.281], [9.59, 0.001, 16.493], [0.834, 4.82, 18.42], [2.103, 1.302, 21.981], [4.827, 8.291, 22.175], [5.899, 5.094, 18.325], [7.317, 6.548, 23.937], [4.656, 2.648, 16.574], [0.698, 6.548, 22.466], [5.946, 6.543, 22.463], [3.362, 4.79, 23.571], [5.339, 2.967, 14.743], [1.385, 1.258, 18.15], [2.963, 6.167, 16.22], [4.257, 1.275, 18.735], [5.126, 7.606, 15.876], [1.89, 3.524, 16.124], [0.778, 8.149, 18.16], [9.596, 10.297, 11.989], [7.837, 1.35, 16.613], [10.16, 3.089, 18.628], [3.385, 8.256, 15.386], [2.681, 1.655, 16.341], [0.427, 5.734, 15.967], [1.061, 5.877, 11.695], [3.771, 1.786, 14.259], [3.789, 7.095, 13.323], [7.156, 9.121, 14.901], [3.332, 8.232, 17.822], [8.279, 1.951, 11.058], [7.336, 2.456, 14.816], [1.478, 0.69, 14.533], [7.526, 8.482, 11.848], [5.784, 8.033, 18.425], [8.815, 7.533, 16.486], [10.433, 9.76, 14.786], [4.944, 4.868, 14.87], [8.587, 3.868, 13.738], [7.518, 7.331, 14.871], [4.643, 5.482, 12.869], [3.325, 3.088, 20.082]]}, "structure_after_r2SCAN": {"cell_angstrom": [10.5, 10.5, 29.0], "elements": "Si O O Si O O O O O O O O O O Si O O O O Si O Si O Si O O O Si O O Si O Si Si O O O O O Si O O Si Si Si Si Si O O O O O O Si Si O O O Si Si Si Si O O O O O O Si Si O O O O Hf O O Hf Hf O O Hf O O O O O Hf Hf O O Hf Hf O O Hf O O O O O Hf O O O Hf Hf Hf O O Hf O O O Hf O O O O O O O O Hf O Hf Hf Hf Hf O O O O O O O O Hf Hf Hf Hf O O O O O O O In U U In O O O O O O O O O O O O In O In U U O", "tags": "10011111001101001000000010101101100110010001010000011001001111001111100122122122222111111222112121112121222112121222112211221121211122121222111111111111111111111111111111", "positions_angstrom": [[6.008, 5.596, 9.544], [6.033, 1.217, 6.043], [3.886, 8.082, 8.359], [1.419, 4.648, 12.628], [0.443, 2.002, 11.317], [8.551, 4.43, 11.755], [10.02, 0.521, 9.496], [6.834, 4.217, 9.849], [4.447, 2.524, 7.77], [1.002, 2.716, 5.007], [2.379, 3.602, 11.786], [5.407, 9.227, 10.069], [8.086, 0.843, 7.729], [1.545, 7.657, 9.532], [3.244, 1.565, 8.3], [6.092, 9.52, 7.576], [5.57, 3.638, 12.572], [9.304, 9.105, 7.778], [6.905, 5.936, 5.772], [1.547, 9.244, 5.61], [5.449, 5.414, 8.022], [9.769, 4.477, 8.239], [0.288, 3.91, 7.139], [2.596, 6.413, 5.733], [1.783, 8.384, 15.065], [10.462, 9.365, 5.331], [7.872, 9.622, 9.749], [6.982, 0.121, 6.746], [9.62, 8.232, 13.48], [0.269, 3.91, 13.421], [2.14, 1.703, 5.621], [6.638, 6.466, 13.212], [2.146, 5.036, 15.457], [4.805, 9.402, 8.547], [7.857, 9.764, 5.677], [9.126, 3.367, 9.183], [2.465, 5.135, 13.805], [8.753, 5.523, 7.549], [1.642, 5.239, 5.135], [2.048, 2.143, 11.17], [5.622, 3.816, 5.871], [9.032, 7.354, 5.714], [8.516, 5.862, 5.985], [6.857, 8.508, 10.334], [4.952, 2.414, 6.219], [9.679, 1.078, 10.978], [9.152, 8.893, 6.143], [4.192, 6.049, 5.714], [2.104, 0.169, 5.069], [2.278, 7.878, 5.028], [9.487, 4.816, 5.124], [2.682, 2.048, 9.704], [9.886, 7.713, 10.879], [5.515, 5.344, 6.386], [2.284, 7.912, 8.111], [2.692, 0.87, 11.92], [2.138, 6.531, 7.288], [2.01, 1.713, 7.257], [8.845, 10.304, 8.696], [9.168, 8.666, 11.97], [0.514, 6.656, 10.319], [8.156, 3.527, 10.505], [3.814, 0.082, 8.137], [1.738, 9.137, 7.214], [0.03, 5.499, 9.309], [4.874, 5.732, 10.7], [6.861, 7.019, 9.665], [3.784, 9.619, 13.586], [3.061, 0.542, 13.444], [0.465, 4.179, 5.549], [3.65, 2.209, 5.272], [9.798, 2.798, 16.658], [7.681, 9.985, 23.676], [2.433, 2.974, 23.694], [7.502, 8.278, 19.594], [2.433, 9.979, 23.682], [4.876, 6.471, 23.743], [2.533, 8.103, 19.497], [6.305, 2.974, 22.202], [10.12, 2.978, 23.74], [7.68, 2.981, 23.67], [1.06, 9.979, 22.21], [10.122, 6.481, 23.734], [1.341, 6.489, 20.113], [9.29, 8.551, 18.912], [9.461, 0.963, 18.768], [3.793, 4.579, 17.926], [5.186, 3.161, 18.271], [7.659, 4.668, 19.515], [2.433, 6.481, 23.692], [4.876, 2.969, 23.738], [1.062, 2.98, 22.219], [2.63, 4.804, 19.61], [8.998, 3.082, 19.894], [10.446, 4.729, 21.924], [5.112, 9.786, 17.979], [2.469, 8.227, 21.73], [1.27, 9.97, 19.959], [6.623, 10.036, 20.087], [7.062, 0.053, 17.696], [7.717, 8.228, 21.725], [10.458, 6.508, 17.419], [10.444, 8.23, 21.918], [8.247, 5.448, 14.964], [2.472, 4.731, 21.737], [8.975, 8.229, 23.307], [3.725, 1.222, 23.315], [7.595, 1.335, 19.47], [3.851, 6.501, 19.512], [7.719, 4.737, 21.721], [2.919, 1.11, 19.661], [4.876, 9.971, 23.74], [9.192, 5.219, 18.359], [10.122, 9.979, 23.733], [8.972, 1.229, 23.304], [7.716, 1.23, 21.718], [7.3, 2.597, 17.874], [6.964, 6.446, 20.167], [10.444, 1.232, 21.92], [5.189, 1.222, 21.919], [3.812, 9.723, 19.65], [4.094, 10.239, 16.253], [5.194, 4.725, 21.927], [3.725, 8.221, 23.316], [6.403, 3.006, 20.084], [4.753, 6.36, 17.632], [8.972, 4.729, 23.307], [10.597, 9.877, 18.229], [6.307, 9.975, 22.208], [1.182, 2.96, 20.026], [9.902, -0.062, 16.298], [1.171, 4.742, 18.172], [2.469, 1.234, 21.73], [5.193, 8.223, 21.925], [6.251, 5.012, 18.087], [7.682, 6.48, 23.686], [4.93, 2.5, 16.366], [1.063, 6.48, 22.215], [6.311, 6.475, 22.213], [3.728, 4.722, 23.32], [5.606, 2.84, 14.538], [1.738, 1.187, 17.926], [3.249, 6.152, 16.029], [4.673, 1.191, 18.58], [5.435, 7.533, 15.732], [2.206, 3.504, 15.883], [1.147, 8.126, 17.911], [9.622, 10.268, 11.978], [8.175, 1.261, 16.395], [10.459, 3.056, 18.407], [3.678, 8.256, 15.212], [2.929, 1.607, 16.13], [0.713, 5.73, 15.788], [1.136, 5.915, 11.64], [4.018, 1.706, 14.034], [4.052, 7.102, 13.271], [7.4, 9.088, 14.792], [3.68, 8.176, 17.605], [8.289, 1.94, 11.048], [7.6, 2.384, 14.633], [1.727, 0.608, 14.42], [7.545, 8.483, 11.829], [6.134, 7.959, 18.209], [9.166, 7.554, 16.318], [10.686, 9.636, 14.605], [5.198, 4.742, 14.772], [8.8, 3.899, 13.7], [7.733, 7.296, 14.81], [4.85, 5.437, 12.818], [3.686, 3.023, 19.838]]}, "run_times": ["melt and quench of 2 cells with the learned potential PET-MAD, 64 runs (170 atoms): 2,720 to 5,560 s each on 4 vCPUs (AMD EPYC, Intel Xeon).", "r²SCAN relaxation, 128 runs (170 atoms): 458 to 3,159 s each on 16 vCPUs (AMD EPYC, Intel Xeon).", "HSE06 single point, 4 runs (170 atoms): 828 to 1,350 s each on 16 vCPUs (AMD EPYC, Intel Xeon)."]}